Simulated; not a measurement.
{"formula": "BaSiN2", "space_group": "Cmce", "property": "point defect", "of": {"defect": "Ba vacancy"}, "method": {"name": "r²SCAN supercell at one k-point, searched from several starting structures in PBEsol, corrected for its size, and set against HSE06's band edges", "program": "VASP 6.6.1, with our DFT code for the band edges and the permittivity, and pydefect 0.10.1 for the correction", "known_error": "This sort of defect wasn't checked systematically, but donors' levels deeper than 0.1 eV were 0.4 eV from measured ones on average, and anion vacancies' 0.6 eV, and localised holes were up to 0.8 eV too deep; formation energies were 0.5 eV off for Schottky and Frenkel pairs, nearly all in halides, and a like calculation of neutral oxygen vacancies was 0.8 eV off."}, "notes": ["Charges from +2 to −2 were calculated, in a supercell of 64 atoms whose images lie 9.9 Å apart. There, at one mean-value k-point, away from Γ, VASP relaxed 21 defect structures with PBEsol, and then, with r²SCAN, the best at each charge that the defect held. A relaxation stops, often at its first step in the second functional, once it is predicted to gain under 4 meV more in the first or 8 meV in the second, and that gain is counted. One that runs out of steps may have up to 50 meV left. The size correction (after Kumagai and Oba) uses a static permittivity of 14.2 to 15.8 by axis.", "At a charge of 0 or above, the vacancy's holes can bond the anions around it in many ways. So further starting structures brought those anions together, or moved one towards the empty site. The most promising new structures, if any, were also relaxed in r²SCAN, and count where it finds them clearly lower. A still lower one isn't ruled out.", "The remaining notes are on the crystal's structure and ground state.", "The gap in r²SCAN is typically 20 to 30% too narrow, by our tests."], "caution": "Some of these results are doubtful; see the notes after them.", "values": {"host_band_gap_eV": 4.12, "stable_charges": [0, -1, -2], "further_charges_may_be_stable": true, "transition_levels": [{"charges": "0/-1", "above_valence_band_eV": null, "below_conduction_band_eV": null}, {"charges": "-1/-2", "above_valence_band_eV": 0.7, "below_conduction_band_eV": 3.42}], "formation_energy_with_fermi_level_at_valence_band_top_eV": {"0": null, "-1": 4.62, "-2": 5.31}, "formation_energy_with_fermi_level_in_mid_gap_eV": 1.19, "growth_for_these_energies": {"favours_the_defect": "most", "chemical_potentials_from_elements_at_0_K_eV": {"Ba": -1.6}, "in_equilibrium_with": ["N₂ gas at 1000 K and 1 bar", "solid Ba₂Si₅N₈ from the Materials Project"]}, "opposite_growth": {"chemical_potentials_from_elements_at_0_K_eV": {"Ba": 0.0}, "in_equilibrium_with": ["elemental Ba"], "adds_to_formation_energy_eV": 1.6}, "unpaired_electrons": {"-1": 1, "-2": 0}}, "structure": {"cell": {"a": 5.612, "b": 11.447, "c": 7.594}, "sites": [["Ba", "8f", 0, 0.1639, 0.0639], ["Si", "8f", 0, 0.0487, 0.6402], ["N", "8e", 0.25, 0.4045, 0.25], ["N", "8f", 0, 0.1012, 0.4201]], "relaxed_in": "r²SCAN", "starting_structure": "a measured one from the Crystallography Open Database"}, "ground_state": {"method": "r²SCAN", "program": "our DFT code", "energy_above_hull_meV_per_atom": 0, "magnetic_order": "none"}, "notes_on_the_results": {"notes": ["Aligned by the mean electrostatic potential, HSE06's valence-band top lies 0.57 eV below r²SCAN's, and its conduction-band bottom 0.21 eV above r²SCAN's, whose gap is 3.34 eV with the supercell's settings. Unless it is said below, a deep level stays put while those edges move, so its depth changes by that edge's shift.", "The level (0/−1) isn't given: a further hole may well be held like the one before it, but this method can't show how deeply. At the level (−1/−2) the hole is localised on a single N (one with 5 Ba and 2 Si neighbours), though it is at the point of spreading. Its energy is taken from the orbital that it empties, in the distorted cell with that orbital filled, since r²SCAN would spread it out, and moves with the valence-band top from r²SCAN to HSE06. In our tests holes that spread this far over their neighbours came out 0.2 to 0.3 eV too deep in a cell of the usual size. It isn't known whether the defect can turn positive.", "At a charge of −2, its 8 nearest N (at first 2.80 to 3.40 Å away) move about 0.1 Å outwards, and its 2 nearest Si (at first 3.31 to 3.34 Å away) move by under 0.05 Å on average. At a charge of −1 the defect has the localised hole. 35% of its orbital is on one N, with 41% in all on four more N nearby. The first N's 2 bonds to Si, of 1.71 Å, lengthen by 0.03 Å, and its 5 bonds to Ba, of 2.82 to 3.51 Å, change by between −0.04 and +0.20 Å.", "The following capture's numbers are only for information, and aren't settled, since the carrier is loosely trapped, and in GaN such a one's emission came out 0.8 eV too low. At a charge of −1 the defect can capture an electron from the conduction-band bottom, which frees 3.42 eV. The atoms then move, by 2.3 amu^½ Å in mass-weighted distance, and give 0.56 eV to phonons, so the emission peaks at 2.86 eV. Of that relaxation, 0.26 eV is the correction for the cell's size, mostly for the ions' polarisation beyond it. The motion and its forces are only those within the cell. By the forces that set off that motion, the phonons' mean energy is 71 meV, and so the Huang–Rhys factor is 7.9. That makes the band 0.47 eV wide at half its height in the cold, and 0.50 eV at 300 K. The two states' parabolas cross 3.6 eV up, which is the classical barrier to capture without light. Any error in HSE06's gap passes into these energies.", "These numbers aren't settled, and are only for information. With the Fermi level at the valence-band top, the formation energy came out at 4.57 eV or less at a charge of 0. A bound isn't a run's energy, but that of the next charge with a weakly bound carrier added.", "N₂ is taken as no richer than at 1000 K and 1 bar, and all else is at 0 K. With the Fermi level less than 1.46 eV below the conduction-band bottom its energy is below zero, so it would form until it had pushed the Fermi level back.", "HSE06 often makes so wide a gap too narrow, by a few tenths of an eV or, in the widest, by over 2 eV, so levels may lie further from one edge or both than is given, and one just inside the true gap may be missed. The edges' error also passes into the formation energies of charged states, and of those with a shallow or localised carrier."]}, "run_times": {"this_property": ["Our DFT code, r²SCAN single point (16 atoms, 45 k-points): 7 s on 4 vCPUs (AMD EPYC).", "Our DFT code, HSE06 single point with band energies (16 atoms, 32 k-points, bands at 4 k-points): 44 s on 16 vCPUs (AMD EPYC).", "Our DFT code, r²SCAN single point with band energies (16 atoms, 90 k-points, bands at 4 k-points): 12 s on 4 vCPUs (AMD EPYC).", "Our DFT code, r²SCAN DFPT Γ-point phonons, permittivity and Born charges with their ground state (16 atoms, 45 k-points, further k-points of its own for the field's response): 33 s on 16 vCPUs (AMD EPYC).", "pydefect, finite-size charge corrections, 20 runs: 2 to 7 s each on 4 vCPUs (AMD EPYC), summing to 64 s.", "Its runs, timed or not, include those on the perfect crystal, and any on an element, but not those behind its hull of competing phases."]}}